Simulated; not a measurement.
{"formula": "Nb3WTe6Se2", "space_group": "Imm2", "property": "relaxed structure and formation energy", "method": {"name": "r²SCAN+rVV10", "program": "dft", "known_error": "On layered crystals in our tests, it missed measured formation enthalpies by 0.08 eV per atom and volumes by 1.9% on average. Its competing phases and elements may have used any of our builds. Put on one zero, their energies agreed within 0.13 meV per atom in nine of ten, but about one magnetic run in fifty ended in another state."}, "notes": ["A learned potential took the relaxation's first steps, and DFT finished it. No distortion of lower symmetry was looked for, except any that an order of spins or orbitals brings, so the crystal may be unstable against one.", "The values with spin–orbit coupling rest on a further run, with no atom moved and the spins started along c. All the others leave it out.", "The hull is built from a list of measured and predicted phases of these elements, in the same method. Most of those were relaxed by a learned potential and then loosely by DFT, which in a few left the potential's cell as it was.", "In our tests the cohesive energies of 22 transition metals missed by 0.4 eV per atom on average, and a compound carries its elements' errors in proportion.", "The states at the Fermi level are averaged over about 0.1 eV.", "A label such as Nb1 counts that element's sites, in the structure's order.", "The formation energy is relative to bcc Nb, bcc W, trigonal Te and trigonal Se.", "Our list of phases has no other structure of this formula, so none was compared.", "r²SCAN+rVV10 can give a metal moments that are too large, or that the real one lacks, and can choose the wrong order."], "caution": "Some of these results are doubtful; see the notes after them.", "structure": {"cell": {"a": 3.604, "b": 27.034, "c": 6.245}, "sites": [["Nb", "2a", 0, 0, 0], ["Nb", "4d", 0, 0.2494, 0.0238], ["W", "2b", 0, 0.5, 0.0451], ["Te", "4d", 0, 0.182, 0.3591], ["Te", "4d", 0, 0.3191, 0.3554], ["Te", "4d", 0, 0.4356, 0.6988], ["Se", "4d", 0, 0.0606, 0.682]], "relaxed_in": "r²SCAN+rVV10", "before_relaxation": {"source": "a calculated one, made by putting other elements into a structure from the Materials Project or the Crystallography Open Database and relaxing it with the learned potential PET-OMat", "space_group": "Imm2", "cell": {"a": 3.584, "b": 28.229, "c": 6.233}, "sites": [["Nb", "2a", 0, 0, 0], ["Nb", "4d", 0, 0.2496, 0.0119], ["W", "2b", 0, 0.5, 0.0181], ["Te", "4d", 0, 0.1834, 0.3461], ["Te", "4d", 0, 0.3172, 0.3438], ["Te", "4d", 0, 0.435, 0.6833], ["Se", "4d", 0, 0.0575, 0.6691]]}}, "values": {"formation_energy_eV_per_atom": -0.513, "energy_above_hull_meV_per_atom": 51, "cohesive_energy_eV_per_atom": 4.61, "band_gap_eV": 0.0, "states_at_fermi_level_per_eV_per_atom": 0.37, "unenhanced_sommerfeld_coefficient_mJ_per_K2_per_mol_of_atoms": 0.87, "density_g_per_cm3": 7.57, "volume_Å3_per_atom": 25.35, "magnetic_order": "antiferromagnetic", "kind_of_order_is_decided_in_this_method": false, "net_moment_μB_per_formula_unit": 0.0, "formation_energy_with_spin_orbit_eV_per_atom": -0.506, "band_gap_with_spin_orbit_eV": 0.0, "states_at_fermi_level_with_spin_orbit_per_eV_per_atom": 0.42, "dimensions_of_bonding": 2, "is_polar": true, "nearest_neighbours_Å": {"Nb–Se": 2.57, "W–Se": 2.58, "Nb–Te": 2.78, "W–Te": 2.78}, "neighbours": {"Nb1": "2 Se at 2.57 Å, 4 Te at 2.80 Å and 2 W at 3.36 Å [NbSe₂Te₄ trigonal prism]", "Nb2": "6 Te (3 at 2.78, 2 at 2.79 and 1 at 2.80 Å) [NbTe₆ trigonal prism]", "W": "4 Se at 2.58 Å, 2 Te at 2.78 Å and 2 Nb at 3.36 Å [WSe₄Te₂ trigonal prism]", "Te1 and Te2": "3 Nb at 2.78 to 2.80 Å", "Te3": "1 W at 2.78 Å and 2 Nb at 2.80 Å", "Se": "1 Nb at 2.57 Å and 2 W at 2.58 Å"}, "shortest_distances_of_other_pairs_Å": {"Nb–Nb": 3.6, "W–W": 3.6}, "lowest_mixture_of_other_formulas": [{"formula": "NbTe2", "space_group": "C2/m", "share_of_atoms": 0.75, "formation_energy_eV_per_atom": -0.547, "structure_is_from": "the Materials Project"}, {"formula": "WSe2", "space_group": "P6_3/mmc", "share_of_atoms": 0.25, "formation_energy_eV_per_atom": -0.614, "structure_is_from": "the Materials Project"}], "energy_above_that_mixture_meV_per_atom": 51}, "notes_on_the_results": {"notes": ["Through its 4 Te and 2 Se, Nb1 shares edges with 2 Nb and 4 W. Through its 6 Te, Nb2 shares edges with 6 Nb. Through its 2 Te and 4 Se, W shares edges with 4 Nb and 2 W.", "The strongest bonds, judged by their lengths, form layers, and the shortest contact between those is Te–Te at 3.79 Å.", "The magnetic order is undecided, since the lowest states are too close to rank with confidence.", "In its magnetic order, a distortion shifts atoms by up to 0.01 Å, which is averaged out in the structure that is given."]}, "run_times": {"relaxation_and_ground_state": ["The learned potential PET-MAD, first guess at the structure, which DFT may not use (12 atoms): 16 s on 4 vCPUs (AMD EPYC).", "r²SCAN+rVV10 single point, 2 runs (12 atoms): 17 s (120 k-points, light settings) and 38 s (48 k-points, spin-polarised) on 4 vCPUs (AMD EPYC).", "r²SCAN+rVV10 single point, 11 runs (spin-polarised, light settings): from 14 s (12 atoms, 120 k-points) to 83 s (24 atoms, 60 k-points) on 16 vCPUs (AMD EPYC), summing to 7.4 min.", "r²SCAN+rVV10 relaxation, 4 runs (spin-polarised): from 64 s (12 atoms, 240 k-points, 8 steps) to 2.7 min (24 atoms, 196 k-points, 5 steps) on 16 vCPUs (AMD EPYC), summing to 6.7 min.", "r²SCAN+rVV10 single point with band energies (24 atoms, 196 k-points, bands at 130 k-points, spin-polarised): 3.3 min on 16 vCPUs (AMD EPYC).", "r²SCAN+rVV10 single point with density of states (24 atoms, 45 k-points, 360-point k-mesh for the density of states, spin-polarised): 96 s on 16 vCPUs (AMD EPYC).", "r²SCAN+rVV10+SOC single point with density of states (24 atoms, 45 k-points, 360-point k-mesh for the density of states): 3.9 min on 16 vCPUs (AMD EPYC).", "Together these used 6.2 vCPU-hours."]}}